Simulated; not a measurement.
{"formula": "CuSb2S4", "space_group": "Fd-3m", "property": "Mössbauer parameters", "of": {"nucleus": "121Sb"}, "method": {"name": "r²SCAN", "program": "dft", "known_error": "In our tests its isomer shifts missed 16 measured ones by 0.5 mm/s on average, and its quadrupole couplings missed 83 measured ones of various elements, three of them Sb's, by 10% in the median."}, "notes": ["The parameters are for atoms at rest. Velocities are for the γ ray of 37.13 keV. The coupling is eQVzz, for the ground level's tabulated quadrupole moment Q of −543 mb (Stone, IAEA, INDC(NDS)-0833, 2021).", "The isomer shift is against InSb, from the density at the nucleus by a straight line that is fitted to the measured shifts of 16 sites. In our tests that line put InSb itself at +0.47 mm/s, and not at zero. How well it ranks similar crystals hasn't been tested.", "Spin–orbit coupling is left out, which can move the gradients at and beside Sb. In our tests it moved some heavy elements' by next to nothing, and Bi's in Bi₂Se₃ by over half."], "structure": {"origin_choice": 2, "cell": {"a": 10.76}, "sites": [["Cu", "8a", 0.125, 0.125, 0.125], ["Sb", "16d", 0.5, 0.5, 0.5], ["S", "32e", 0.2474, 0.2474, 0.2474]], "relaxed_in": "r²SCAN", "starting_structure": "a calculated one from the Alexandria database"}, "values": {"sites": {"Sb": {"isomer_shift_mm_per_s": -7.11, "quadrupole_coupling_mm_per_s": 1.18, "Vzz_1e21_V_per_m2": -2.69, "asymmetry": 0, "Vzz_axis": "along ⟨111⟩"}}}, "ground_state": {"method": "r²SCAN", "program": "dft", "energy_above_hull_meV_per_atom": 78, "magnetic_order": "none"}, "notes_on_the_results": {"notes": ["By Löwdin's projections, Sb's valence shell holds 1.87 s and 2.32 p electrons, of which the p orbital along the axis of Vzz holds 0.79 electrons, and the two across it 0.76 each on average. These counts move charge from anions to cations, so they compare only between sites with like neighbours, and to about 0.03 electron. In our tests an imbalance of under 0.2 electron followed the gradient poorly. In a few test crystals an s electron was worth about −19 mm/s of shift, and a p electron +1."]}, "run_times": {"this_property": ["r²SCAN single point with electric field gradients, 2 runs (14 atoms): 14 s (7×7×7 k-mesh) and 21 s (9×9×9 k-mesh) on 4 vCPUs (AMD EPYC).", "r²SCAN single point (14 atoms, 7×7×7 k-mesh): 20 s on 4 vCPUs (AMD EPYC).", "Together these used 3.7 vCPU-minutes."]}}